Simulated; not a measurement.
{"series": "Ions by the loss of F from CoFClₙ, in the gas", "what_changes": "the number of Cl ligands, n", "about": "These values are gathered from the members' own records, and the series may have further members that aren't given here. A pair of members is compared in the methods that have both. The methods disagree on it if two put it in opposite orders, each by more than any stated margin, and it's otherwise too close to tell if one is within that margin. Signs are counted likewise. A percentage is null where the mean size is within the margin. Agreement between methods doesn't show that they're right.", "quantities": [{"quantity": "the threshold at 0 K of dissociative attachment, with the electron on what is lost, in eV", "methods_and_checks": ["A threshold is the least energy that an electron has to bring for the parts at rest, with no barrier or resonance calculated, and a negative one means that the step gives out energy. Single points in PySCF, in a triple-zeta basis with diffuse functions (quadruple zeta for CCSD(T)), on ωB97X-D3(BJ) structures, with a shared spin–orbit shift and, unless the value is vertical, zero-point energy. A member may never have been made. Each ion has the lowest form that any start reached. Other isomers weren't searched for, and may lie lower. Thresholds of attachment aren't checked against measurements."], "members": [{"member": "e⁻ + CoF → Co + F⁻", "note": "The methods disagree on the spin of CoF: the quintet is lower in B2GP-PLYP-D3(BJ), by up to 0.10 eV. The relaxed CoF is taken as the triplet in every method. In ωB97M-V, CoF is a mixture of spins (⟨S²⟩ is 2.34, against 2.00 for a pure triplet), and no energy is corrected for that.", "ωB97M-V": 1.53, "PBE0-D3(BJ)": 1.31, "r²SCAN-D4": 1.41, "B2GP-PLYP-D3(BJ)": 0.91, "CCSD(T)": 1.48}, {"member": "e⁻ + CoFCl → CoCl + F⁻", "note": "In the reference determinant of CCSD(T), CoCl is a mixture of spins (⟨S²⟩ is 2.62, against 2.00 for a pure triplet), which makes CCSD(T) and B2GP-PLYP-D3(BJ) less sure. In B2GP-PLYP-D3(BJ), CoCl slid away from the electronic state that it started in.", "ωB97M-V": 1.63, "PBE0-D3(BJ)": 1.8, "r²SCAN-D4": 1.78, "B2GP-PLYP-D3(BJ)": 2.13, "CCSD(T)": 1.98}, {"member": "e⁻ + CoFCl2 → CoCl2 + F⁻", "ωB97M-V": -0.7, "PBE0-D3(BJ)": -0.37, "r²SCAN-D4": 0.19, "B2GP-PLYP-D3(BJ)": -0.73, "CCSD(T)": -0.45}], "agreement": {"margin": 0.05, "all methods": {"on_each_member's_sign": {"agree": 2, "disagree": 1}, "on_each_pair's_order": {"agree": 3, "disagree": 0}}, "PBE0-D3(BJ) against ωB97M-V": {"on_each_member's_sign": {"agree": 3, "disagree": 0}, "on_each_pair's_order": {"agree": 3, "disagree": 0}, "mean_difference": 0.0933, "mean_absolute_difference_as_percent_of_the_mean_size": 18.7, "mean_absolute_difference_in_changes_between_members_as_percent_of_their_mean_size": 23.6}, "r²SCAN-D4 against ωB97M-V": {"on_each_member's_sign": {"agree": 2, "disagree": 1}, "on_each_pair's_order": {"agree": 3, "disagree": 0}, "mean_difference": 0.307, "mean_absolute_difference_as_percent_of_the_mean_size": 30.1, "mean_absolute_difference_in_changes_between_members_as_percent_of_their_mean_size": 43.3}, "B2GP-PLYP-D3(BJ) against ωB97M-V": {"on_each_member's_sign": {"agree": 3, "disagree": 0}, "on_each_pair's_order": {"agree": 3, "disagree": 0}, "mean_difference": -0.05, "mean_absolute_difference_as_percent_of_the_mean_size": 29.8, "mean_absolute_difference_in_changes_between_members_as_percent_of_their_mean_size": 48.1}, "CCSD(T) against ωB97M-V": {"on_each_member's_sign": {"agree": 3, "disagree": 0}, "on_each_pair's_order": {"agree": 3, "disagree": 0}, "mean_difference": 0.183, "mean_absolute_difference_as_percent_of_the_mean_size": 16.8, "mean_absolute_difference_in_changes_between_members_as_percent_of_their_mean_size": 17.2}}}, {"quantity": "the threshold at 0 K of dissociative ionisation, in eV", "methods_and_checks": ["A threshold is the least energy that an electron has to bring for the parts at rest, with no barrier or resonance calculated, and a negative one means that the step gives out energy. Single points in PySCF, in a triple-zeta basis with diffuse functions (quadruple zeta for CCSD(T)), on ωB97X-D3(BJ) structures, with a shared spin–orbit shift and, unless the value is vertical, zero-point energy. A member may never have been made. Each ion has the lowest form that any start reached. Other isomers weren't searched for, and may lie lower. The check that follows covers only the members that are marked as within it. On 16 measured thresholds of dissociative ionisation (of halomethanes, three hydrides and three carbonyls), ωB97M-V is off by a mean of 0.25 eV (2.1%), which passes the limit of 3% that was set beforehand, as do its trends."], "members": [{"member": "e⁻ + CoF → Co⁺ + F + 2 e⁻", "note": "The methods disagree on the spin of CoF: the quintet is lower in B2GP-PLYP-D3(BJ), by up to 0.10 eV. The relaxed CoF is taken as the triplet in every method. In ωB97M-V, CoF is a mixture of spins (⟨S²⟩ is 2.34, against 2.00 for a pure triplet), and no energy is corrected for that.", "ωB97M-V": 12.12, "PBE0-D3(BJ)": 12.15, "r²SCAN-D4": 12.67, "B2GP-PLYP-D3(BJ)": 11.69, "CCSD(T)": 12.22}, {"member": "e⁻ + CoFCl → CoCl⁺ + F + 2 e⁻", "ωB97M-V": 13.71, "PBE0-D3(BJ)": 13.61, "r²SCAN-D4": 13.76, "B2GP-PLYP-D3(BJ)": 13.74, "CCSD(T)": 13.87}, {"member": "e⁻ + CoFCl2 → CoCl2⁺ + F + 2 e⁻", "ωB97M-V": 13.46, "PBE0-D3(BJ)": 13.24, "r²SCAN-D4": 13.44, "B2GP-PLYP-D3(BJ)": 13.25, "CCSD(T)": 13.5}], "agreement": {"margin": 0.05, "all methods": {"on_each_member's_sign": {"agree": 3, "disagree": 0}, "on_each_pair's_order": {"agree": 3, "disagree": 0}}, "PBE0-D3(BJ) against ωB97M-V": {"on_each_member's_sign": {"agree": 3, "disagree": 0}, "on_each_pair's_order": {"agree": 3, "disagree": 0}, "mean_difference": -0.0967, "mean_absolute_difference_as_percent_of_the_mean_size": 0.9, "mean_absolute_difference_in_changes_between_members_as_percent_of_their_mean_size": 15.7}, "r²SCAN-D4 against ωB97M-V": {"on_each_member's_sign": {"agree": 3, "disagree": 0}, "on_each_pair's_order": {"agree": 3, "disagree": 0}, "mean_difference": 0.193, "mean_absolute_difference_as_percent_of_the_mean_size": 1.6, "mean_absolute_difference_in_changes_between_members_as_percent_of_their_mean_size": 35.8}, "B2GP-PLYP-D3(BJ) against ωB97M-V": {"on_each_member's_sign": {"agree": 3, "disagree": 0}, "on_each_pair's_order": {"agree": 3, "disagree": 0}, "mean_difference": -0.203, "mean_absolute_difference_as_percent_of_the_mean_size": 1.7, "mean_absolute_difference_in_changes_between_members_as_percent_of_their_mean_size": 28.9}, "CCSD(T) against ωB97M-V": {"on_each_member's_sign": {"agree": 3, "disagree": 0}, "on_each_pair's_order": {"agree": 3, "disagree": 0}, "mean_difference": 0.1, "mean_absolute_difference_as_percent_of_the_mean_size": 0.8, "mean_absolute_difference_in_changes_between_members_as_percent_of_their_mean_size": 7.5}}}, {"quantity": "the threshold at 0 K of dissociative attachment, with the electron on what remains, in eV", "methods_and_checks": ["A threshold is the least energy that an electron has to bring for the parts at rest, with no barrier or resonance calculated, and a negative one means that the step gives out energy. Single points in PySCF, in a triple-zeta basis with diffuse functions (quadruple zeta for CCSD(T)), on ωB97X-D3(BJ) structures, with a shared spin–orbit shift and, unless the value is vertical, zero-point energy. A member may never have been made. Each ion has the lowest form that any start reached. Other isomers weren't searched for, and may lie lower. Thresholds of attachment aren't checked against measurements."], "members": [{"member": "e⁻ + CoF → Co⁻ + F", "note": "The methods disagree on the spin of CoF: the quintet is lower in B2GP-PLYP-D3(BJ), by up to 0.10 eV. The relaxed CoF is taken as the triplet in every method. In ωB97M-V, CoF is a mixture of spins (⟨S²⟩ is 2.34, against 2.00 for a pure triplet), and no energy is corrected for that.", "ωB97M-V": 3.87, "PBE0-D3(BJ)": 3.66, "r²SCAN-D4": 3.78, "B2GP-PLYP-D3(BJ)": 3.4, "CCSD(T)": 3.76}, {"member": "e⁻ + CoFCl → CoCl⁻ + F", "ωB97M-V": 3.61, "PBE0-D3(BJ)": 3.56, "r²SCAN-D4": 3.5, "B2GP-PLYP-D3(BJ)": 3.78, "CCSD(T)": 3.74}, {"member": "e⁻ + CoFCl2 → CoCl2⁻ + F", "note": "In the reference determinant of B2GP-PLYP-D3(BJ), CoCl2⁻ is a mixture of spins (⟨S²⟩ is 2.17, against 2.00 for a pure triplet), which makes B2GP-PLYP-D3(BJ) less sure.", "ωB97M-V": 0.1, "PBE0-D3(BJ)": 0.43, "r²SCAN-D4": 0.96, "B2GP-PLYP-D3(BJ)": -0.07, "CCSD(T)": 0.41}], "agreement": {"margin": 0.05, "all methods": {"on_each_member's_sign": {"agree": 2, "disagree": 1}, "on_each_pair's_order": {"agree": 2, "disagree": 1}}, "PBE0-D3(BJ) against ωB97M-V": {"on_each_member's_sign": {"agree": 3, "disagree": 0}, "on_each_pair's_order": {"agree": 3, "disagree": 0}, "mean_difference": 0.0233, "mean_absolute_difference_as_percent_of_the_mean_size": 7.8, "mean_absolute_difference_in_changes_between_members_as_percent_of_their_mean_size": 14.3}, "r²SCAN-D4 against ωB97M-V": {"on_each_member's_sign": {"agree": 3, "disagree": 0}, "on_each_pair's_order": {"agree": 3, "disagree": 0}, "mean_difference": 0.22, "mean_absolute_difference_as_percent_of_the_mean_size": 14.0, "mean_absolute_difference_in_changes_between_members_as_percent_of_their_mean_size": 25.7}, "B2GP-PLYP-D3(BJ) against ωB97M-V": {"on_each_member's_sign": {"agree": 2, "disagree": 1}, "on_each_pair's_order": {"agree": 2, "disagree": 1}, "mean_difference": -0.157, "mean_absolute_difference_as_percent_of_the_mean_size": 10.7, "mean_absolute_difference_in_changes_between_members_as_percent_of_their_mean_size": 17.0}, "CCSD(T) against ωB97M-V": {"on_each_member's_sign": {"agree": 3, "disagree": 0}, "on_each_pair's_order": {"agree": 2, "disagree": 0, "too_close_to_tell": 1}, "mean_difference": 0.11, "mean_absolute_difference_as_percent_of_the_mean_size": 7.3, "mean_absolute_difference_in_changes_between_members_as_percent_of_their_mean_size": 11.1}}}]}